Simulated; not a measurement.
{"formula": "Li4MnSi2O7", "space_group": "Cc", "property": "orbital make-up of the electronic states", "method": {"name": "r²SCAN+U (U = 1.7 eV on Mn), with Löwdin's projections of the states", "program": "our DFT code", "known_error": "In our tests on eleven compounds of Cr to Ni, VASP's U, which acts on other orbitals than our DFT code's, gave the d states 1 to 9 points more of the valence edge, in one made the lowest empty state another band's, and moved the d states' centre up by up to 0.4 eV and the anion's p down by up to 0.6 in the five where those were compared, while another choice of orbitals often changes a share by 10 to 60% of itself."}, "notes": ["Our DFT code projects the states on free atoms' orbitals, made orthogonal by Löwdin's method, and our own script averages over energy, so counts and shares are approximate.", "A shell's centre is the mean energy of the middle 80% of its filled states, over all its element's atoms, and its marks are the means around their 10% and 90% points. Its count includes its share of the bonds, so a formally empty shell has one too.", "What a shell has below the lowest energy that is counted, as in the 2s bands of N, O and F, is left out, so its count can be short.", "Energies are from the valence-band top, and states are counted down to −12 eV. A shell may have gaps between its marks, so its centre is a mean and needn't be a level. Weight in a distant band can pull a mark far out, and the centre too.", "The U lowers the filled states of the shell that it acts on and raises the empty ones, so these figures depend on its size.", "The shares of the highest filled and the lowest empty state are means over any states that are degenerate with them. Those within 0.3 eV can differ, since a flatter band nearby can outweigh that state.", "The remaining notes are on the crystal's structure and ground state.", "In our tests on oxides of divalent Mn or Ni, the gap in r²SCAN with a U was mostly too narrow, by up to 1.8 eV.", "r²SCAN+U can choose the wrong magnetic order, or give one to a crystal that really has none."], "caution": "Some of these results are doubtful; see the notes after them.", "values": {"filled_shells": {"Mn 3d": {"electrons_per_atom": 5.2, "centre_eV": -1.88, "lower_mark_eV": -4.5, "upper_mark_eV": -0.2}, "Si 3p": {"electrons_per_atom": 0.9, "centre_eV": -4.77, "lower_mark_eV": -6.4, "upper_mark_eV": -2.7}, "O 2p": {"electrons_per_atom": 5.3, "centre_eV": -3.19, "lower_mark_eV": -5.8, "upper_mark_eV": -1.2}}, "shares_within_0.3_eV_of_the_valence_band_top_percent": {"Mn 3d": 50, "O 2p": 46, "Si 3p": 1, "the rest": 3}, "shares_within_0.3_eV_of_the_conduction_band_bottom_percent": {"O 2p": 6, "the rest": 93}, "shares_of_the_highest_filled_state_percent": {"Mn 3d": 48, "O 2p": 48, "Si 3p": 1, "the rest": 3}, "shares_of_the_lowest_empty_state_percent": {"O 2p": 4, "the rest": 96}, "other_spins_edge_below_the_valence_band_top_eV": 0.91, "other_spins_edge_above_the_conduction_band_bottom_eV": 0.49, "top_and_bottom_have_opposite_spins": false}, "structure": {"cell": {"a": 13.293, "b": 5.417, "c": 8.017, "beta": 95.31}, "sites": [["Li", "4a", 0, 0.1466, 0], ["Li", "4a", 0.0698, 0.3232, 0.3526], ["Li", "4a", 0.198, 0.3414, 0.0701], ["Li", "4a", 0.2711, 0.1896, 0.4238], ["Mn", "4a", 0.4255, 0.1589, 0.1469], ["Si", "4a", 0.1417, 0.17, 0.7103], ["Si", "4a", 0.3503, 0.3365, 0.775], ["O", "4a", 0.0551, 0.3122, 0.8073], ["O", "4a", 0.1135, 0.1156, 0.1764], ["O", "4a", 0.1651, 0.3159, 0.5435], ["O", "4a", 0.2504, 0.1857, 0.8427], ["O", "4a", 0.3183, 0.3777, 0.2403], ["O", "4a", 0.3831, 0.1986, 0.6075], ["O", "4a", 0.4424, 0.316, 0.9219]], "relaxed_in": "r²SCAN+U (U = 1.7 eV on Mn)", "starting_structure": "a calculated one from the Materials Project"}, "ground_state": {"method": "r²SCAN+U", "program": "our DFT code", "energy_above_hull_meV_per_atom": 13, "magnetic_order": "ferromagnetic", "kind_of_order_is_decided_in_this_method": false}, "notes_on_the_results": {"notes": ["The rest of the states lies in shells that aren't named, such as most elements' outer s, or in no orbital, as between the atoms. At the conduction-band bottom it is so large that the named shells are a poor description. Most metals' empty p shells aren't projected on, so their neighbours' counts and shares take in part of that weight.", "The remaining notes are on the crystal's structure and ground state.", "The magnetic order is undecided, since the lowest states are too close to rank with confidence.", "The gap depends on the order: in r²SCAN+U and on the same k-points, another state, with opposed spins and no net moment, has a gap that is 0.27 eV wider."]}, "run_times": {"this_property": ["Our DFT code, r²SCAN+U single point with density of states (28 atoms, 100 k-points, 847-point k-mesh for the density of states, spin-polarised): 5.0 min on 16 vCPUs (Intel Xeon)."]}}